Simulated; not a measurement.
{"formula": "Ca4CrCo2C5", "space_group": "C2/m", "property": "relaxed structure and formation energy", "method": {"name": "r²SCAN", "program": "dft", "known_error": "On magnetic metals in our tests, it missed measured formation enthalpies by 0.08 eV per atom and volumes by 2% on average. Its competing phases and elements may have used any of our builds. Put on one zero, their energies agreed within 0.13 meV per atom in nine of ten, but about one magnetic run in fifty ended in another state."}, "notes": ["A learned potential took the relaxation's first steps, and DFT finished it. No distortion of lower symmetry was looked for, except any that an order of spins or orbitals brings, so the crystal may be unstable against one.", "The hull is built from a list of measured and predicted phases of these elements, in the same method. Most of those were relaxed by a learned potential and then loosely by DFT, which in a few left the potential's cell as it was.", "In our tests the cohesive energies of 22 transition metals missed by 0.4 eV per atom on average, and a compound carries its elements' errors in proportion.", "The states at the Fermi level are averaged over about 0.1 eV.", "A label such as Ca1 counts that element's sites, in the structure's order.", "Our list of phases has no other structure of this formula, so none was compared.", "r²SCAN puts the magnetic metals Cr, Fe and Co too low in energy beside many of their compounds, so one that has been made can seem unstable, most of all where that element is among its competing phases. In our tests, the formation energies of CoSb, Co₂P, Zr₂Co, HfCo₂, FeGe, FeSi and Cr₃Si lay about 0.1 to 0.2 eV per atom above measured ones, but those of Pt's alloys with Cr or Fe (CrPt₃, FePt, FePt₃ and Fe₃Pt) lay about as far below.", "r²SCAN can give a metal moments that are too large, or that the real one lacks, and can choose the wrong order."], "caution": "Some of these results are doubtful; see the notes after them.", "structure": {"cell": {"a": 11.077, "b": 3.885, "c": 9.767, "beta": 112.49}, "sites": [["Ca", "4i", 0.1017, 0, 0.3984], ["Ca", "4i", 0.2482, 0, 0.8322], ["Cr", "2a", 0, 0, 0], ["Co", "4i", 0.4592, 0, 0.1619], ["C", "2b", 0, 0.5, 0], ["C", "4i", 0.3271, 0, 0.3884], ["C", "4i", 0.3979, 0, 0.3087]], "relaxed_in": "r²SCAN", "before_relaxation": {"source": "a calculated one, made by putting other elements into a structure from the Materials Project or the Crystallography Open Database and relaxing it with the learned potential PET-OMat", "space_group": "C2/m", "cell": {"a": 11.165, "b": 3.867, "c": 9.814, "beta": 112.29}, "sites": [["Ca", "4i", 0.1038, 0, 0.4004], ["Ca", "4i", 0.2494, 0, 0.8328], ["Cr", "2a", 0, 0, 0], ["Co", "4i", 0.4616, 0, 0.1635], ["C", "2b", 0, 0.5, 0], ["C", "4i", 0.3265, 0, 0.3881], ["C", "4i", 0.3991, 0, 0.3103]]}}, "values": {"formation_energy_eV_per_atom": -0.086, "energy_above_hull_meV_per_atom": 108, "cohesive_energy_eV_per_atom": 5.03, "band_gap_eV": 0.0, "states_at_fermi_level_per_eV_per_atom": 0.34, "unenhanced_sommerfeld_coefficient_mJ_per_K2_per_mol_of_atoms": 0.81, "density_g_per_cm3": 3.34, "volume_Å3_per_atom": 16.18, "magnetic_order": "antiferromagnetic", "kind_of_order_is_decided_in_this_method": false, "net_moment_μB_per_formula_unit": 0.0, "dimensions_of_bonding": 3, "is_polar": false, "nearest_neighbours_Å": {"C–C": 1.3, "Co–C": 1.8, "Cr–C": 1.94, "Ca–C": 2.54}, "neighbours": {"Ca1": "5 C (1 at 2.54, 2 at 2.73 and 2 at 2.85 Å)", "Ca2": "5 C (2 at 2.57, 1 at 2.64 and 2 at 2.78 Å)", "Cr": "2 C at 1.94 Å (180° apart) and 4 Co at 2.65 Å", "Co": "2 C at 1.80 and 1.81 Å (173° apart) and 2 Cr at 2.65 Å", "C1": "2 Co at 1.80 Å, 2 Cr at 1.94 Å and 2 Ca at 2.64 Å", "C2": "1 C at 1.30 Å and 5 Ca (1 at 2.54, 2 at 2.73 and 2 at 2.78 Å)", "C3": "1 C at 1.30 Å, 1 Co at 1.81 Å (C–C–Co 166°) and 4 Ca (2 at 2.57 and 2 at 2.85 Å)"}, "shortest_distances_of_other_pairs_Å": {"Ca–Co": 2.97, "Ca–Cr": 3.28, "Ca–Ca": 3.53, "Co–Co": 3.61, "Cr–Cr": 3.88}, "lowest_mixture_of_other_formulas": [{"formula": "Ca2C3", "space_group": "C2/m", "share_of_atoms": 0.694, "formation_energy_eV_per_atom": -0.28, "structure_is_from": "our own calculations"}, {"formula": "Co", "share_of_atoms": 0.167}, {"formula": "Cr", "share_of_atoms": 0.083}, {"formula": "Ca", "share_of_atoms": 0.056}], "energy_above_that_mixture_meV_per_atom": 108}, "notes_on_the_results": {"notes": ["Through its 5 C, Ca1 shares edges with 6 Ca, and corners with 6 Ca (Ca–C–Ca 91 to 179°). Through its 5 C, Ca2 shares edges with 4 Ca, and corners with 7 Ca (Ca–C–Ca 91 to 180°). That count leaves out Cr and Co.", "The formation energy is relative to fcc Ca, antiferromagnetic bcc Cr, ferromagnetic fcc Co (lower in r²SCAN than its usual form) and graphite.", "The magnetic order is undecided, since the lowest states are too close to rank with confidence."]}, "run_times": {"relaxation_and_ground_state": ["The learned potential PET-OMat, first guess at the structure, which DFT may not use (12 atoms): 9 s on 4 vCPUs (AMD EPYC).", "r²SCAN single point, 2 runs (12 atoms): 15 s (180 k-points, light settings) and 18 s (48 k-points, spin-polarised) on 4 vCPUs (AMD EPYC).", "r²SCAN single point, 21 runs (spin-polarised): from 9 s (12 atoms, 180 k-points, light settings) to 49 s (24 atoms, 300 k-points) on 16 vCPUs (AMD EPYC), summing to 8.3 min.", "r²SCAN relaxation, 3 runs (spin-polarised): from 16 s (12 atoms, 200 k-points, 2 steps) to 34 s (24 atoms, 120 k-points, 3 steps) on 16 vCPUs (AMD EPYC), summing to 73 s.", "r²SCAN single point with band energies (24 atoms, 300 k-points, bands at 168 k-points, spin-polarised): 1.7 min on 16 vCPUs (AMD EPYC).", "Together these used 3.0 vCPU-hours."]}}